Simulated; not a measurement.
{"formula": "C32H40N2O4", "space_group": "P1", "property": "band gap", "method": {"name": "HSE06, without phonons or spin–orbit coupling, but for the values that name the coupling", "program": "dft", "known_error": ""}, "notes": ["Coordinates of k are in the reciprocal axes of the conventional cell."], "values": {"band_gap_eV": 3.85, "gap_type": "direct", "valence_top_at": "zone-boundary point k = (0.5, 0.5, 0.5)", "conduction_bottom_at": "zone-boundary point k = (0.5, 0.5, 0.5)", "least_direct_gap_eV": 3.85, "band_gap_with_spin_orbit_eV": 3.85}, "structure": {"cell": {"a": 7.846, "b": 8.225, "c": 10.41, "alpha": 84.09, "beta": 86.95, "gamma": 76.03}, "sites": [["C", "1a", 0, 0, 0], ["C", "1a", 0.008, 0.5402, 0.7722], ["C", "1a", 0.0154, 0.4484, 0.0086], ["C", "1a", 0.0216, 0.9842, 0.2388], ["C", "1a", 0.0398, 0.0489, 0.6416], ["C", "1a", 0.067, 0.0298, 0.874], ["C", "1a", 0.0921, 0.0128, 0.1062], ["C", "1a", 0.2068, 0.0864, 0.6248], ["C", "1a", 0.2344, 0.0708, 0.8561], ["C", "1a", 0.2571, 0.0543, 0.0886], ["C", "1a", 0.3013, 0.099, 0.7298], ["C", "1a", 0.3266, 0.0815, 0.9672], ["C", "1a", 0.363, 0.6316, 0.1908], ["C", "1a", 0.3808, 0.6942, 0.4646], ["C", "1a", 0.417, 0.5131, 0.4324], ["C", "1a", 0.4359, 0.3217, 0.2569], ["C", "1a", 0.441, 0.6122, 0.0537], ["C", "1a", 0.4618, 0.4928, 0.2866], ["C", "1a", 0.5841, 0.4027, 0.4994], ["C", "1a", 0.6303, 0.7371, 0.8146], ["C", "1a", 0.6395, 0.6019, 0.0445], ["C", "1a", 0.6564, 0.4982, 0.279], ["C", "1a", 0.6859, 0.4214, 0.8553], ["C", "1a", 0.6912, 0.8433, 0.5706], ["C", "1a", 0.7178, 0.5807, 0.905], ["C", "1a", 0.7356, 0.3814, 0.3965], ["C", "1a", 0.7313, 0.748, 0.6895], ["C", "1a", 0.7417, 0.4686, 0.1462], ["C", "1a", 0.9, 0.6514, 0.6707], ["C", "1a", 0.9176, 0.5744, 0.9046], ["C", "1a", 0.9341, 0.4754, 0.1425], ["C", "1a", 0.9724, 0.0221, 0.7638], ["H", "1a", 0.0148, 0.3217, 0.9861], ["H", "1a", 0.0277, 0.4071, 0.7563], ["H", "1a", 0.0617, 0.6245, 0.5018], ["H", "1a", 0.1396, 0.5642, 0.77], ["H", "1a", 0.1534, 0.4548, 0.005], ["H", "1a", 0.2061, 0.0839, 0.4387], ["H", "1a", 0.2228, 0.6331, 0.1925], ["H", "1a", 0.2775, 0.3408, 0.4751], ["H", "1a", 0.2581, 0.7683, 0.4236], ["H", "1a", 0.2959, 0.3239, 0.2613], ["H", "1a", 0.3272, 0.0635, 0.1733], ["H", "1a", 0.3709, 0.6982, 0.5694], ["H", "1a", 0.3734, 0.7534, 0.2186], ["H", "1a", 0.3716, 0.7183, 0.9893], ["H", "1a", 0.4278, 0.1309, 0.7148], ["H", "1a", 0.4155, 0.4992, 0.0195], ["H", "1a", 0.4532, 0.1138, 0.9545], ["H", "1a", 0.4854, 0.2913, 0.1604], ["H", "1a", 0.5021, 0.2186, 0.325], ["H", "1a", 0.4854, 0.7536, 0.4278], ["H", "1a", 0.4948, 0.7349, 0.7964], ["H", "1a", 0.5598, 0.2811, 0.5372], ["H", "1a", 0.546, 0.4336, 0.8422], ["H", "1a", 0.5736, 0.9366, 0.5423], ["H", "1a", 0.6128, 0.4627, 0.5817], ["H", "1a", 0.6207, 0.8497, 0.8655], ["H", "1a", 0.6579, 0.7237, 0.0696], ["H", "1a", 0.6615, 0.6268, 0.296], ["H", "1a", 0.7365, 0.3422, 0.1236], ["H", "1a", 0.7339, 0.31, 0.9219], ["H", "1a", 0.7521, 0.3971, 0.7621], ["H", "1a", 0.7765, 0.2511, 0.3721], ["H", "1a", 0.8521, 0.4135, 0.4298], ["H", "1a", 0.8587, 0.8785, 0.3448], ["H", "1a", 0.8443, 0.9939, 0.777], ["H", "1a", 0.8733, 0.9685, 0.0136], ["H", "1a", 0.9273, 0.7006, 0.9246], ["H", "1a", 0.9427, 0.5985, 0.1703], ["H", "1a", 0.9681, 0.0411, 0.5572], ["H", "1a", 1.0061, 0.3799, 0.2139], ["O", "1a", 0.086, 0.0221, 0.3336], ["O", "1a", 0.2603, 0.4616, 0.4771], ["O", "1a", 0.2765, 0.1135, 0.5045], ["O", "1a", 0.8872, 0.9144, 0.2481], ["N", "1a", 0.8234, 0.8038, 0.4842], ["N", "1a", 0.9496, 0.6867, 0.5474]], "relaxed_in": "r²SCAN+rVV10", "starting_structure": "a measured one from the Crystallography Open Database"}, "ground_state": {"method": "r²SCAN+rVV10", "program": "dft", "energy_above_hull_meV_per_atom": 119, "band_gap_eV": 3.15, "magnetic_order": "none"}, "notes_on_the_results": {"notes": ["The conduction bands are as low at the zone-boundary point k = (0.5, 0, 0), to within 0.01 eV.", "Spin–orbit coupling doesn't change the gap in r²SCAN on this structure, and so is taken not to change HSE06's.", "The remaining notes are on the crystal's structure and ground state.", "Its volume ends 6% smaller than in the measured structure from which it began. The calculation leaves out thermal and zero-point expansion."]}, "run_times": {"this_property": ["HSE06 single point with band energies (78 atoms, 8 k-points, bands at 4 k-points): 52 s on 32 vCPUs (Intel Xeon).", "r²SCAN single point, 2 runs (78 atoms): 21 s (18 k-points) and 54 s (64 k-points) on 16 vCPUs (Intel Xeon).", "r²SCAN single point with band energies, 2 runs (78 atoms, 18 k-points): 30 s (bands at 95 k-points) and 58 s (bands at 62 k-points) on 16 vCPUs.", "r²SCAN+SOC single point with band energies (78 atoms, 18 k-points, with a search for the band edges over many further k-points): 93 s on 16 vCPUs (AMD EPYC).", "Together these used 96 vCPU-minutes.", "Of these, the runs added for a study of the band edges with spin–orbit coupling (methods run: r²SCAN, r²SCAN+SOC) used 68 vCPU-minutes.", "A calculation may also rest on runs that weren't added for it."]}}